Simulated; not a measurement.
{"reaction": "Si(nPr)Cl3 + H2O → Si(nPr)Cl2(OH) + HCl", "what": "Exchange of Cl in trichloro(propyl)silane with H2O, in the gas", "ligands": {"nPr": "propyl", "OH": "hydroxo"}, "about": "Each species is calculated as one uncharged molecule in vacuum, in its lowest form found, whatever its form in a real solid, liquid or vapour. Molecules are chosen to fill series, and some have never been made.", "series": ["Exchange of Cl in SiCl3Z with H2O, in the gas", "Exchange of Cl in Si(nPr)Cl3 with a co-reactant, in the gas"], "method": {"program": "The DFT code, in Gaussian basis sets, with all electrons and scalar relativity (X2C).", "structures": "Shapes, conformers and spins were searched with the learned potential OrbMol-v2. The lowest few of each spin were then relaxed in PBE0-D3(BJ), which also gave the harmonic vibrations. That used x2c-TZVPPall on C and H, and the energies' basis on other atoms.", "energies": "Single points on those structures, each with a search for lower electronic states, in x2c-TZVPPall (quadruple zeta from K on) with added diffuse functions, and with no counterpoise correction. Open shells are unrestricted, and so is a singlet where that lowers it. Each species has the spin that is lowest in ωB97M-V, which is the main method. ωB97M(2) is a double hybrid.", "CCSD(T)": "On restricted Hartree–Fock orbitals, in x2c-TZVPPall, plus MP2's change on going to x2c-QZVPPall with added diffuse functions. Hf to Hg instead have cc-pwCVTZ-PP and cc-pwCVQZ-PP, with core potentials. The valence is correlated, with any shells just under it, and the rest is frozen. It isn't extrapolated to a complete basis.", "thermal_terms": "An ideal gas at 1 bar, of rigid rotors with PBE0-D3(BJ)'s unscaled harmonic vibrations. The entropy of modes under about 100 cm⁻¹ is damped by Grimme's formula. Only one conformer counts, so entropies and free energies of floppy molecules are rough. All the methods share these terms, and the spin–orbit shift.", "charges_and_bond_orders": "Intrinsic charges and spin populations come from the DFT code's own form of intrinsic atomic orbitals, and bond orders are Wiberg–Mayer indices in similar orbitals.", "spin_orbit_coupling": "Only degenerate radicals' first-order lowering is counted, from their PBE0 orbitals, or for a free atom from the DFT code's built-in PBE atom."}, "check_against_measurements": "On 30 measured exchange enthalpies (nearly all the mean, per ligand, of replacing all of a centre's halides, methyls or hydrides with HF or water), ωB97M-V is off by a mean of 5 kJ/mol (11%), and passes the marks that were set beforehand. Its changes between like molecules are 19% off, and 58 of the 58 clear ones have the right sign. The other methods' mean errors are PBE0-D3(BJ) 15% on 32, r²SCAN-D4 10% on 32, ωB97M(2) 9.7%, CCSD(T) 7.6%. Cases that the two ωB97M functionals were probably fitted to don't count for those.", "check_of_the_search": "Of 139 random reactions that were searched again, with 2.5 times the effort and other random starts, 0 of 263 species and 2 of 32 saddles came out over 4 kJ/mol lower. The largest fall in a barrier was 41 kJ/mol (13%). The reaction enthalpies moved by a mean of 0.1 kJ/mol (0.04%). That leaves out 1 whose repeat hadn't ended.", "products_less_reactants": {"enthalpy_at_298_K_kJ_per_mol": {"ωB97M-V": -15.7, "PBE0-D3(BJ)": -10.0, "r²SCAN-D4": -16.3, "ωB97M(2)": -15.9, "CCSD(T)": -17.2}, "agreement": "The 5 values agree on its sign. They span 7 kJ/mol, or 46% of ωB97M-V's.", "its_parts_kJ_per_mol": {"ωB97M-V electronic energy": -9.2, "spin–orbit shift": 0.0, "PBE0-D3(BJ) zero-point energy": -5.8, "heating to 298 K": -0.7}, "PBE0-D3(BJ)_entropy_at_298_K_J_per_mol_K": -4, "ωB97M-V_Gibbs_energy_at_1_bar_kJ_per_mol": {"298 K": -15, "500 K": -14, "700 K": -14}, "D3(BJ)_dispersion's_part_of_PBE0's_value_kJ_per_mol": 2.8}, "barrier": {"path": "One step, in the reactant's spin, in which one molecule of the co-reactant binds to the centre, and passes a hydrogen to the leaving ligand's donor atom. No other mechanism was searched, and one may be faster. Any complex of the two reactants isn't calculated here. Where a Lewis acid meets a base such as NH3 or H2O, the barrier from their complex can be higher by 100 kJ/mol or more.", "search": "It's the lowest found in 32 tries with the learned potential OrbMol-v2, refined in PBE0-D3(BJ). Only the potential's own saddle, which lies close by, was followed downhill to both sides.", "check_against_measurements": "This kind of step is unchecked, as the check had no such case. A check on 9 measured activation energies (of β-hydride elimination from alkyls of B, Al and Ga, and of the decay of SiH4, Si2H6 and GeH4) missed its marks, as only 5 gave a saddle in PBE0. With ωB97M-V added for such saddles, 9 of the same cases give one, and ωB97M-V is off by a mean of 10 kJ/mol (6.3%), and most on Si2H6, whose saddle lies under its products. Its changes between like molecules are 83% off, and too few are clear for a verdict.", "from_the_separate_reactants_to_the_saddle_without_tunnelling": {"enthalpy_at_298_K_kJ_per_mol": {"ωB97M-V": 72.6, "PBE0-D3(BJ)": 70.2, "r²SCAN-D4": 66.4, "ωB97M(2)": 79.2, "CCSD(T)": 82.2}, "agreement": "The 5 values agree on its sign. They span 16 kJ/mol, or 22% of ωB97M-V's.", "its_parts_kJ_per_mol": {"ωB97M-V electronic energy": 73.9, "spin–orbit shift": 0.0, "PBE0-D3(BJ) zero-point energy": 5.0, "heating to 298 K": -6.2}, "PBE0-D3(BJ)_entropy_at_298_K_J_per_mol_K": -159, "ωB97M-V_Gibbs_energy_at_1_bar_kJ_per_mol": {"298 K": 120, "500 K": 153, "700 K": 185}, "D3(BJ)_dispersion's_part_of_PBE0's_value_kJ_per_mol": -9.2}, "saddle_in_PBE0-D3(BJ)": {"imaginary_wavenumber_cm⁻¹": 213, "breaking": [{"bond": "O–H", "length_Å": 1.047, "order": 0.56}, {"bond": "Si–Cl", "length_Å": 2.567, "order": 0.32}], "forming": [{"bond": "Cl–H", "length_Å": 1.778, "order": 0.27}, {"bond": "Si–O", "length_Å": 1.791, "order": 0.53}], "moving_hydrogen's_intrinsic_charge_e": 0.38, "centre's_intrinsic_charge_e": 1.26, "atoms_Å": "Si 0.000 0.000 0.000; C -4.138 0.428 0.544; C -2.658 0.345 0.880; C -1.802 0.175 -0.374; H -4.341 1.275 -0.114; H -4.477 -0.478 0.037; H -4.740 0.553 1.446; H -2.348 1.253 1.404; H -2.483 -0.492 1.562; H -2.088 -0.736 -0.910; H -1.928 1.026 -1.045; Cl 0.127 2.555 0.212; Cl 1.399 0.090 -1.476; Cl 0.149 -2.045 0.525; O 0.614 0.441 1.624; H 0.735 1.471 1.484; H 1.321 -0.095 2.004"}}, "rates": {"method": "Transition-state theory for this one path, with no tunnelling or recrossing, for a free precursor molecule in 100 Pa of the co-reactant. It's capped where the step or its reverse would outrun the collisions of hard spheres 5 Å across. Where the two bind by over about 90 kJ/mol, most of the precursor can be held as their complex, and reacts more slowly than this. It's the forward rate alone, in the high-pressure limit, so a small molecule at a reactor's pressure can be far slower, and a surface far faster. The rates aren't checked against measurements, and an error of 10 kJ/mol changes one 8-fold at 300 °C. The methods share their entropies, whose error can be tenfold too, and isn't in the spread.", "200 °C": {"log10_of_the_rate_per_s": {"ωB97M-V": -6.4, "PBE0-D3(BJ)": -6.1, "r²SCAN-D4": -5.7, "ωB97M(2)": -7.1, "CCSD(T)": -7.4}, "spread_across_methods_in_powers_of_ten": 1.8, "in_ωB97M-V": {"set_by": "the saddle", "ΔH_kJ_per_mol": 72, "log10_of_the_prefactor_of_exp(−ΔH/RT)_per_s": 1.6}}, "300 °C": {"log10_of_the_rate_per_s": {"ωB97M-V": -4.9, "PBE0-D3(BJ)": -4.7, "r²SCAN-D4": -4.4, "ωB97M(2)": -5.5, "CCSD(T)": -5.8}, "spread_across_methods_in_powers_of_ten": 1.4, "in_ωB97M-V": {"set_by": "the saddle", "ΔH_kJ_per_mol": 72, "log10_of_the_prefactor_of_exp(−ΔH/RT)_per_s": 1.7}}, "400 °C": {"log10_of_the_rate_per_s": {"ωB97M-V": -3.9, "PBE0-D3(BJ)": -3.7, "r²SCAN-D4": -3.4, "ωB97M(2)": -4.4, "CCSD(T)": -4.6}, "spread_across_methods_in_powers_of_ten": 1.2, "in_ωB97M-V": {"set_by": "the saddle", "ΔH_kJ_per_mol": 73, "log10_of_the_prefactor_of_exp(−ΔH/RT)_per_s": 1.8}}}, "species": [{"species": "Si(nPr)Cl3", "name": "trichloro(propyl)silane", "formula": "C3H7Cl3Si", "spin": "singlet", "starts_relaxed": {"by the learned potential": 24, "by DFT, until clearly higher": 2}, "in_PBE0-D3(BJ)": {"bonds_to_the_centre": [{"ligand": "nPr", "count": 1, "distances_Å": {"Si–C": 1.847}, "bond_order": 0.86, "relaxed_force_constant_N_per_m": 302, "ligand's_intrinsic_charge_e": -0.23}, {"ligand": "Cl", "count": 3, "distances_Å": {"Si–Cl": 2.042}, "bond_order": 0.89, "relaxed_force_constant_N_per_m": 283, "ligand's_intrinsic_charge_e": -0.31}], "angles_degrees": {"C–Si–Cl": [111], "Cl–Si–Cl": [108]}, "centre's_charge_e": {"intrinsic": 1.16, "Bader": 2.9}, "dipole_moment_D": 2.25, "highest_filled_level_eV": -8.91, "orbital_gap_eV": 8.52, "zero_point_energy_kJ_per_mol": 262.5, "entropy_at_298_K_J_per_mol_K": 413, "strongest_harmonic_infrared_bands_[cm⁻¹,km/mol]": [[575, 118], [599, 177], [702, 54], [762, 57], [3123, 61]], "atoms_Å": "Si 0.000 0.000 0.000; C -4.211 0.076 0.107; C -2.777 0.085 0.608; C -1.768 -0.021 -0.533; H -4.396 0.916 -0.566; H -4.429 -0.843 -0.441; H -4.919 0.148 0.935; H -2.591 1.002 1.175; H -2.624 -0.742 1.307; H -1.919 -0.945 -1.101; H -1.896 0.804 -1.242; Cl 0.439 1.728 0.996; Cl 1.237 -0.137 -1.617; Cl 0.404 -1.565 1.248"}}, {"species": "H2O", "name": "water", "formula": "H2O", "smiles": "O", "spin": "singlet"}, {"species": "Si(nPr)Cl2(OH)", "name": "dichloro(hydroxy)(propyl)silane", "formula": "C3H8Cl2OSi", "spin": "singlet", "starts_relaxed": {"by the learned potential": 32, "by DFT, until clearly higher": 3}, "in_PBE0-D3(BJ)": {"bonds_to_the_centre": [{"ligand": "nPr", "count": 1, "distances_Å": {"Si–C": 1.844}, "bond_order": 0.86, "relaxed_force_constant_N_per_m": 309, "ligand's_intrinsic_charge_e": -0.25}, {"ligand": "Cl", "count": 2, "distances_Å": {"Si–Cl": 2.055}, "bond_order": 0.86, "relaxed_force_constant_N_per_m": 269, "ligand's_intrinsic_charge_e": -0.34}, {"ligand": "OH", "count": 1, "distances_Å": {"Si–O": 1.627}, "bond_order": 0.82, "relaxed_force_constant_N_per_m": 498, "ligand's_intrinsic_charge_e": -0.43}], "angles_degrees": {"C–Si–Cl": [111], "C–Si–O": [109], "Cl–Si–Cl": [106], "Cl–Si–O": [110]}, "centre's_charge_e": {"intrinsic": 1.35, "Bader": 3.0}, "dipole_moment_D": 1.03, "highest_filled_level_eV": -8.84, "orbital_gap_eV": 8.47, "zero_point_energy_kJ_per_mol": 295.5, "entropy_at_298_K_J_per_mol_K": 411, "strongest_harmonic_infrared_bands_[cm⁻¹,km/mol]": [[296, 61], [559, 161], [840, 276], [3121, 66], [3932, 115]], "atoms_Å": "Si 0.000 0.000 0.000; C 1.477 2.818 2.765; C 1.060 2.220 1.432; C 0.536 0.794 1.575; H 0.635 2.851 3.460; H 2.267 2.225 3.230; H 1.850 3.837 2.644; H 0.290 2.847 0.973; H 1.909 2.229 0.743; H 1.301 0.145 2.016; H -0.322 0.765 2.255; Cl -1.500 1.080 -0.898; Cl 1.544 -0.068 -1.354; O -0.519 -1.507 0.325; H -0.836 -2.051 -0.395"}}, {"species": "HCl", "name": "hydrogen chloride", "formula": "HCl", "smiles": "Cl", "spin": "singlet"}], "run_times": ["search over shapes, conformers and spins, with the learned potential OrbMol-v2, 4 runs (2 to 15 atoms): 9 to 55 s each on 4 vCPUs (AMD EPYC).", "PBE0-D3(BJ) relaxations and vibrations, in the DFT code, 2 runs (14 to 15 atoms): 63 to 77 s each on 8 vCPUs (AMD EPYC).", "single points in four functionals, with PBE0's charges and bond orders, in the DFT code, 3 runs (14 to 17 atoms): 39 to 62 s each on 8 vCPUs (AMD EPYC).", "PBE0-D3(BJ) relaxations and vibrations, in the DFT code, 2 runs (2 to 3 atoms): 4 to 7 s each on 4 vCPUs (AMD EPYC).", "single points in four functionals, with PBE0's charges and bond orders, in the DFT code, 2 runs (2 to 3 atoms): 8 to 13 s each on 4 vCPUs (AMD EPYC).", "CCSD(T) in a triple-zeta basis, and MP2 in a quadruple-zeta one, in the DFT code, 3 runs (14 to 17 atoms): 69 to 218 s each on 16 vCPUs (AMD EPYC).", "CCSD(T) in a triple-zeta basis, and MP2 in a quadruple-zeta one, in the DFT code, 2 runs (2 to 3 atoms): 3 s each on 4 vCPUs (AMD EPYC).", "search for the saddle point, with the learned potential OrbMol-v2 (17 atoms): 247 s on 4 vCPUs (AMD EPYC).", "PBE0-D3(BJ) saddle search and vibrations, in the DFT code (17 atoms): 67 s on 8 vCPUs (AMD EPYC)."]}